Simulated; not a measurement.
{"formula": "Mg2RuGa6", "space_group": "P-3m1", "property": "relaxed structure and formation energy", "method": {"name": "r²SCAN", "program": "dft", "known_error": "On alloys and other crystals with few anions or none in our tests, it missed measured formation enthalpies by 0.05 eV per atom and volumes by 1.5% on average. Its competing phases and elements may have used any of our builds. Put on one zero, their energies agreed within 0.13 meV per atom in nine of ten, but about one magnetic run in fifty ended in another state."}, "notes": ["A learned potential took the relaxation's first steps, and DFT finished it. No distortion of lower symmetry was looked for, except any that an order of spins or orbitals brings, so the crystal may be unstable against one.", "The hull is built from a list of measured and predicted phases of these elements, in the same method. Most of those were relaxed by a learned potential and then loosely by DFT, which in a few left the potential's cell as it was.", "In our tests the cohesive energies of 22 transition metals missed by 0.4 eV per atom on average, and a compound carries its elements' errors in proportion.", "The states at the Fermi level are averaged over about 0.1 eV.", "The formation energy is relative to hcp Mg, hcp Ru and α-Ga.", "Our list of phases has no other structure of this formula, so none was compared."], "values": {"formation_energy_eV_per_atom": -0.18, "energy_above_hull_meV_per_atom": 85, "cohesive_energy_eV_per_atom": 3.15, "band_gap_eV": 0.0, "states_at_fermi_level_per_eV_per_atom": 0.28, "unenhanced_sommerfeld_coefficient_mJ_per_K2_per_mol_of_atoms": 0.66, "density_g_per_cm3": 6.13, "volume_Å3_per_atom": 17.1, "magnetic_order": "none", "dimensions_of_bonding": 3, "is_polar": false, "nearest_neighbours_Å": {"Ru–Ga": 2.57, "Mg–Ga": 2.91}, "neighbours": {"Mg": "9 Ga (3 at 2.91 and 6 at 3.12 Å), 3 Ru at 3.09 Å and 3 Mg at 3.18 Å", "Ru": "6 Ga at 2.57 Å and 6 Mg at 3.09 Å [icosahedron]", "Ga": "1 Ru at 2.57 Å, 6 Ga (2 at 2.63, 2 at 2.67 and 2 at 2.68 Å) and 3 Mg (1 at 2.91 and 2 at 3.12 Å)"}, "lowest_mixture_of_other_formulas": [{"formula": "RuGa3", "space_group": "P4_2/mnm", "share_of_atoms": 0.444, "formation_energy_eV_per_atom": -0.398, "structure_is_from": "the Materials Project"}, {"formula": "MgGa2", "space_group": "P6_3/mmc", "share_of_atoms": 0.333, "formation_energy_eV_per_atom": -0.149, "structure_is_from": "the Materials Project"}, {"formula": "MgGa", "space_group": "Cmcm", "share_of_atoms": 0.222, "formation_energy_eV_per_atom": -0.173, "structure_is_by_analogy": true}], "energy_above_that_mixture_meV_per_atom": 85}, "structure": {"cell": {"a": 5.308, "c": 6.305}, "sites": [["Mg", "2d", "1/3", "2/3", 0.0675], ["Ru", "1a", 0, 0, 0], ["Ga", "6i", 0.1679, 0.8321, 0.6736]], "relaxed_in": "r²SCAN", "before_relaxation": {"source": "a calculated one from the Alexandria database", "space_group": "P-3m1", "cell": {"a": 5.359, "c": 6.397}, "sites": [["Mg", "2d", "1/3", "2/3", 0.0684], ["Ru", "1a", 0, 0, 0], ["Ga", "6i", 0.1681, 0.8319, 0.6746]]}}, "notes_on_the_results": {"notes": ["No lower state came from starting with parallel or opposed spins."]}, "run_times": {"relaxation_and_ground_state": ["The learned potential PET-MAD, first guess at the structure, which DFT may not use (9 atoms): 12 s on 4 vCPUs (AMD EPYC).", "r²SCAN single point, 5 runs (9 atoms): from 9 s (72 k-points, spin-polarised) to 22 s (800 k-points) on 4 vCPUs (Intel Xeon), summing to 76 s.", "r²SCAN single point, 3 runs (18 atoms, 144 k-points, spin-polarised, light settings): 5 to 11 s each on 16 vCPUs (AMD EPYC), summing to 24 s.", "r²SCAN relaxation, 2 runs (9 atoms): 6 s (288 k-points, 5 steps) and 12 s (800 k-points, 4 steps) on 16 vCPUs.", "r²SCAN single point with band energies (9 atoms, 448 k-points, bands at 189 k-points): 7 s on 16 vCPUs (AMD EPYC).", "Together these used 19 vCPU-minutes."]}}